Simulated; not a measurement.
{"formula": "TlAgI2", "space_group": "I4/mcm", "property": "lattice thermal conductivity", "of": {"temperature_K": 300}, "method": {"name": "the phonons' Boltzmann equation with three-phonon, four-phonon and isotope scattering, and wave-like tunnelling between branches, on forces from r²SCAN+rVV10", "program": "The DFT code, phono3py 4.13 and FourPhonon 1.3, with our own scripts for the force constants", "known_error": "In our tests near 300 K, some in PBEsol, crystals that were too anharmonic for this method or had imaginary modes came out at 0.3 to 4 times the measured value."}, "notes": ["Wavevectors q are in the reciprocal axes of the conventional cell.", "The vibrations are calculated without spin–orbit coupling, which can shift them with such heavy atoms.", "The remaining notes are on the crystal's structure and ground state.", "r²SCAN+rVV10 puts Cu's and Ag's filled d levels too high, so such a compound's gap is typically 1 to 2 eV too narrow, and can close.", "With spin–orbit coupling a gap in r²SCAN+rVV10 is usually too narrow, so it needn't be nearer the real one than the gap without."], "caution": "Some of these results are doubtful; see the notes after them.", "values": {"conductivity_W_per_m_K": null}, "structure": {"cell": {"a": 8.285, "c": 7.673}, "sites": [["Tl", "4a", 0, 0, 0.25], ["Ag", "4b", 0, 0.5, 0.25], ["I", "8h", 0.1821, 0.6821, 0]], "relaxed_in": "r²SCAN+rVV10", "starting_structure": "a measured one from the Crystallography Open Database"}, "measured": ["The measured thermal conductivity of the lattice is 0.25 W/(m K), at 300 K, by a physical property measurement system, on a polycrystal (Zeng et al., arXiv:2310.01838, 2023).", "Defects scatter too, so a real sample's value tends to lie below a perfect crystal's."], "ground_state": {"method": "r²SCAN+rVV10", "program": "dft", "energy_above_hull_meV_per_atom": 0, "magnetic_order": "none"}, "notes_on_the_results": {"notes": ["The conductivity isn't settled, since in displacements as large as thermal motion's at 300 K the cubic forces are 31.2% of the harmonic ones, and we trust force constants of the lattice at rest only up to 30%. The fitted force constants give no imaginary phonon.", "Its phonons' widths are on average 16.1% of their frequencies, counting none as over 100%, where we trust this perturbation theory only up to 8%. The solution itself came to 0.29 W/(m K), as a mean over directions. That and the figures below may be far off, and count as no values. In our tests, crystals that were too anharmonic mostly came out at 0.4 to 0.9 times their measured conductivities, but CuI at 4 times. The force constants were fitted to the forces in 90 randomly displaced supercells, with Born charges found by perturbation theory with r²SCAN.", "By direction, the solution came to 0.27 W/(m K) in the plane of a and b, and 0.33 along c.", "The heat capacity is 1.25 MJ/(m³ K). In displacements as large as classical thermal motion's, the cubic forces are 31% of the harmonic ones. The strongest bonds set that figure, which says little of a loosely held atom. Over all the modes, most of which carry little heat, the phonons' widths are on average 16.1% of their frequencies. Four-phonon collisions make 21% of the scattering of those that carry the heat.", "Half of the heat is carried by phonons below 15 cm⁻¹, and nine tenths below 47, in a spectrum that reaches 133. Half is carried by free paths of over 12 nm, in modes that hold 0.53% of the heat capacity. Half is carried by phonons that are faster than 1.0 km/s, and half by those that live longer than 8.2 ps. These medians follow whichever modes still carry the heat, so more scattering can raise them.", "By frequency, in steps of 10 cm⁻¹ from zero, the shares of the heat are 29, 33, 15, 6, 9, 2 and 1%, with 5% above 70. By branch, counted from the lowest at each wavevector, the first 6 carry 29, 23, 22, 1, 4 and 1%, and the other 18 together 20%.", "These are the 8 modes with the largest shares of the heat on this mesh of 1,458 wavevectors, each with its number of equivalent wavevectors, its frequency, speed and lifetime, and their joint share: branch 3 at q = (1/9, 0, 0), ×4, 10 cm⁻¹, 2.2 km/s, 31 ps, 5.6%; branch 3 at q = (1/9, 0, 1/9), ×8, 15 cm⁻¹, 2.1 km/s, 12 ps, 3.8%; branch 1 at q = (1/9, 0, 1/9), ×8, 8 cm⁻¹, 1.1 km/s, 45 ps, 3.8%; branch 1 at q = (1/9, 0, 0), ×4, 5 cm⁻¹, 1.1 km/s, 82 ps, 3.7%; branch 3 at q = (0, 0, 1/9), ×2, 12 cm⁻¹, 2.4 km/s, 23 ps, 2.7%; branch 1 at q = (1/9, 1/9, 1/9), ×8, 9 cm⁻¹, 1.0 km/s, 38 ps, 2.5%; branch 1 at q = (1/9, 1/9, 0), ×4, 7 cm⁻¹, 1.0 km/s, 65 ps, 2.3%; branch 1 at q = (0, 0, 1/9), ×2, 6 cm⁻¹, 1.1 km/s, 77 ps, 2.1%. The modes nearest Γ also stand for the longer waves that the mesh misses, so their shares, and those of the lowest frequencies, depend on the mesh. The four-phonon rates are sampled at random, so the lifetime and share of a mode that is scattered mostly that way can be far off.", "It would be 21% higher without four-phonon scattering, the same with one isotope of each element, and the same by relaxation times. Tunnelling between modes gives 29% of it, or 0.09 W/(m K), which is left out of the shares of the heat above. Our own correction for the longest sound waves, which phono3py's mesh samples poorly, gives 10% of the conductivity. In grains of 100 nm, whose walls scatter every phonon, it is 0.25 W/(m K), or 86% as much. That includes 0.09 W/(m K) of tunnelling, which was calculated again with the walls' scattering added to the modes' widths. Of the heat in those grains, tunnelling aside, half is carried below 18 cm⁻¹ and nine tenths below 49, and the lowest three branches carry 68%. With tunnelling, the conductivity within such a grain is 0.24 W/(m K) along a, 0.24 along b and 0.29 along c. Tunnelling isn't calculated again for the mean values without four-phonon scattering and with one isotope of each element, but is held at 0.09 W/(m K).", "By the fitted force constants, the lowest optical mode at Γ is 24 cm⁻¹, moving the atoms mostly perpendicular to c, with 72% of its kinetic energy on Tl and 18% on Ag; and the lowest mode of the waves that double the cell, at q = (1/2, 1/2, 0), is 21 cm⁻¹, with 54% of its kinetic energy on Tl, 26% on Ag and 20% on I. Under 40 cm⁻¹ the fit can be off by tens of cm⁻¹, and can hide a weak instability. A mode can be low because its atoms are heavy, so these shares needn't show which atom is held most loosely.", "At 300 K its phonons are strongly damped. Heat then also shifts their frequencies, which is left out, and can change the value by a third or more.", "A separate calculation of its harmonic spectrum, by frozen waves, found no imaginary mode at its own wavevectors.", "The remaining notes are on the crystal's structure and ground state.", "An estimate puts this formula's other structure higher. It rests on a stored DFT result in the DFT code's r²SCAN, shifted by a fit to the scale of the DFT code's r²SCAN+rVV10. Only the shift depends on a structure that a learned potential relaxed."]}, "run_times": {"this_property": ["Drawing of randomly displaced supercells: 1 s on 4 vCPUs (Intel Xeon).", "r²SCAN+rVV10 single point, 51 runs: from 6 s (24 atoms, 12 k-points) to 31 s (40 atoms, 16 k-points) on 16 vCPUs, summing to 13 min.", "r²SCAN+rVV10 single point, 43 runs: from 16 s (32 atoms, 6 k-points) to 80 s (32 atoms, 12 k-points) on 4 vCPUs, summing to 26 min.", "r²SCAN DFPT permittivity and Born charges with their ground state (8 atoms, 4×4×4 k-mesh, further k-points of its own for the field's response): 70 s on 4 vCPUs (Intel Xeon Platinum 8259CL).", "phono3py and FourPhonon, phonon Boltzmann transport with three-phonon scattering and randomly sampled four-phonon processes, after a fit of force constants to given forces (8 atoms, 1,458 three-phonon q-points): 5.8 min on 16 vCPUs (AMD EPYC).", "Together these used 6.7 vCPU-hours."]}}